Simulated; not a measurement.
{"formula": "La3TaO7", "space_group": "Cmcm", "property": "spin–orbit splittings at the band edges", "method": {"name": "r²SCAN with spin–orbit coupling", "program": "dft", "known_error": "In our tests on 11 semiconductors with no atom heavier than tellurium, r²SCAN's split-off energies were typically 5% under the measured ones (in Carrier and Wei, arXiv:cond-mat/0403409), while its gaps are usually too narrow, and its spin splittings have had only one test against measurement (Sakano et al., arXiv:1205.3005)."}, "notes": ["The bands, and so the gap, were made self-consistent with spin–orbit coupling, with no atom moved.", "The crystal has an inversion, which with time reversal keeps every level twofold, so no band's spins are split.", "Coordinates of k are in the reciprocal axes of the conventional cell.", "The remaining notes are on the crystal's structure and ground state.", "A crystal with this formula and space group has been made, but this one began from another, predicted structure, and needn't have the same arrangement of atoms.", "In a wide-gap oxide of Ti, V, Nb, Ta, Mo or W, the gap in r²SCAN is typically 0 to 15% below the measured edge of absorption, by our tests."], "caution": "The crystal's structure or ground state is in some doubt; see the notes after the results.", "structure": {"cell": {"a": 7.731, "b": 11.073, "c": 7.825}, "sites": [["La", "4a", 0, 0, 0], ["La", "8g", 0.2345, 0.2661, 0.25], ["Ta", "4b", 0, 0.5, 0], ["O", "4c", 0, 0.1333, 0.25], ["O", "4c", 0, 0.4513, 0.25], ["O", "4c", 0, 0.8715, 0.25], ["O", "16h", 0.1884, 0.3789, 0.5264]], "relaxed_in": "r²SCAN", "starting_structure": "a guess, made by putting other elements into another crystal's structure, and relaxing or resizing it with learned potentials"}, "values": {"r²SCAN_gap_without_the_coupling_eV": 4.16, "r²SCAN_gap_with_the_coupling_eV": 4.07, "valence_top_at": "near k = (0, 0.71, 0)", "conduction_bottom_at": "Γ", "valence_spin_splitting_meV": 0, "valence_spin_splitting_coefficient_α_eV_Å": 0, "conduction_spin_splitting_meV": 0, "conduction_spin_splitting_coefficient_α_eV_Å": 0}, "measured": ["Measured: band gap 4.6 eV (orthorhombic weberite)."], "ground_state": {"method": "r²SCAN", "program": "dft", "energy_above_hull_meV_per_atom": 6, "magnetic_order": "none"}, "notes_on_the_results": {"notes": ["Without the coupling, neither edge is a threefold level that lies clear of the other bands, so no split-off energy is given.", "The remaining notes are on the crystal's structure and ground state.", "The crystal lies 6 meV per atom above another structure of this formula, one from the Materials Project in space group Cmcm too but with its atoms arranged differently."]}, "run_times": {"this_property": ["r²SCAN+SOC single point with band energies (22 atoms, 36 k-points, with a search for the band edges over many further k-points): 27 s on 16 vCPUs (AMD EPYC)."]}}